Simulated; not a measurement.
{"formula": "NbRu4Sn3", "space_group": "I4/mmm", "property": "orbital make-up of the electronic states", "method": {"name": "r²SCAN, with Löwdin's projections of the states", "program": "our DFT code", "known_error": "In our tests on 61 crystals, our DFT code and VASP agreed within 0.05 eV on a centre and 1 point on a share nine times in ten, but another choice of orbitals often changes a share by 10 to 60% of itself, and typically moves a centre by 0.1 eV, or by 0.3 for an early metal's d and 0.7 for a metal's p."}, "notes": ["Our DFT code projects the states on free atoms' orbitals, made orthogonal by Löwdin's method, and our own script averages over energy, so counts and shares are approximate.", "A shell's centre is the mean energy of the middle 80% of its filled states, over all its element's atoms, and its marks are the means around their 10% and 90% points. Its count includes its share of the bonds, so a formally empty shell has one too.", "Energies are from the Fermi level, and states are counted down to −12 eV, or −17 for Nb 4d, Sn 5s and Sn 5p. A shell may have gaps between its marks, so its centre is a mean and needn't be a level. Weight in a distant band can pull a mark far out, and the centre too.", "Densities of states are of both spins, and are converged to about 5%, except beside narrow peaks and in dips. Those at the Fermi level are averaged over about 0.1 eV, so beside a steep edge they take in its tail.", "The rest of the states lies in shells that aren't named, such as most elements' outer s, or in no orbital, as between the atoms. Most metals' empty p shells aren't projected on, so their neighbours' counts and shares take in part of that weight.", "These states are calculated without spin–orbit coupling, which would split Sn 5p."], "caution": "The crystal's structure or ground state is in some doubt; see the notes after the results.", "structure": {"cell": {"a": 4.559, "c": 12.542}, "sites": [["Nb", "2a", 0, 0, 0], ["Ru", "8g", 0, 0.5, 0.1233], ["Sn", "2b", 0, 0, 0.5], ["Sn", "4e", 0, 0, 0.2474]], "relaxed_in": "r²SCAN", "starting_structure": "a calculated one from the Alexandria database"}, "values": {"filled_shells": {"Nb 4d": {"electrons_per_atom": 4.0, "centre_eV": -3.71, "lower_mark_eV": -6.1, "upper_mark_eV": -1.5}, "Ru 4d": {"electrons_per_atom": 7.6, "centre_eV": -2.93, "lower_mark_eV": -5.4, "upper_mark_eV": -1.3}, "Sn 5s": {"electrons_per_atom": 1.2, "centre_eV": -9.23, "lower_mark_eV": -11.1, "upper_mark_eV": -4.9}, "Sn 5p": {"electrons_per_atom": 2.5, "centre_eV": -4.83, "lower_mark_eV": -8.0, "upper_mark_eV": -2.2}}, "states_at_the_fermi_level_per_eV_per_atom": 0.32, "mean_states_per_eV_per_atom_in_ranges_from_the_fermi_level": {"−1.5 to 0 eV": 0.44, "−0.3 to 0 eV": 0.34, "0 to 0.3 eV": 0.46, "0 to 1.5 eV": 0.94}, "shares_at_the_fermi_level_percent": {"Ru 4d": 63, "Nb 4d": 14, "Sn 5p": 12, "Sn 5s": 6, "the rest": 5}, "states_at_the_fermi_level_per_eV_per_atom_of_its_element": {"Nb 4d": 0.35, "Ru 4d": 0.4, "Sn 5s": 0.055, "Sn 5p": 0.1}}, "ground_state": {"method": "r²SCAN", "program": "our DFT code", "energy_above_hull_meV_per_atom": 58, "magnetic_order": "ferromagnetic", "kind_of_order_is_decided_in_this_method": false}, "notes_on_the_results": {"notes": ["Within 1.5 eV of the Fermi level the density of states, per eV and atom and averaged over about 0.1 eV, is highest (1.31) at +1.00 eV. It stays above half of that from +0.23 to +1.48 eV. Within 1.5 eV of the Fermi level it is lowest (0.17) at −0.60 eV.", "The remaining notes are on the crystal's structure and ground state.", "The magnetic order is undecided, since the lowest states are too close to rank with confidence. DFT often gives a metal weak moments that the real one lacks, so this one's may not be real.", "A distortion to a lower symmetry strains the crystal by up to 2.6%, which is averaged out in the structure that is given."]}, "run_times": {"this_property": ["Our DFT code, r²SCAN single point with density of states (16 atoms, 6×6×6 k-mesh, 11×11×11 k-mesh for the density of states, spin-polarised): 1.8 min on 16 vCPUs (AMD EPYC)."]}}